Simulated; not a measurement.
{"formula": "CaGe2O5", "space_group": "Pbam", "property": "point defect", "of": {"defect": "Ca vacancy"}, "method": {"name": "r²SCAN supercell at one k-point, searched from several starting structures in PBEsol, corrected for its size, and set against HSE06's band edges", "program": "VASP 6.6.1, with our DFT code for the band edges and the permittivity, our DFT code for the search for higher spins, and pydefect 0.10.1 for the correction", "known_error": "This sort of defect wasn't checked systematically, but donors' levels deeper than 0.1 eV were 0.4 eV from measured ones on average, and anion vacancies' 0.6 eV, and localised holes were up to 0.8 eV too deep; formation energies were 0.5 eV off for Schottky and Frenkel pairs, nearly all in halides, and a like calculation of neutral oxygen vacancies was 0.8 eV off."}, "notes": ["Charges from +4 to −2 were calculated, in a supercell of 128 atoms whose images lie 11.4 Å apart. There, at one mean-value k-point, away from Γ, VASP relaxed 65 defect structures with PBEsol, and then, with r²SCAN, the best at each charge that the defect held. A relaxation stops, often at its first step in the second functional, once it is predicted to gain under 4 meV more in the first or 8 meV in the second, and that gain is counted. One that runs out of steps may have up to 50 meV left. The size correction (after Kumagai and Oba) uses a static permittivity of 9.2 to 10.8 by axis.", "At a charge of 0 or above, the vacancy's holes can bond the anions around it in many ways. So further starting structures brought those anions together, or moved one towards the empty site. The most promising new structures, if any, were also relaxed in r²SCAN, and count where it finds them clearly lower. A still lower one isn't ruled out.", "The remaining notes are on the crystal's structure and ground state.", "The measured crystal that matches it was made under high pressure, and may be only metastable at normal pressure.", "The gap in r²SCAN is typically 20 to 30% too narrow, by our tests."], "caution": "Some of these results are doubtful; see the notes after them.", "values": {"host_band_gap_eV": 4.88, "stable_charges": null, "transition_levels": [{"charges": "+4/+3", "above_valence_band_eV": null, "below_conduction_band_eV": null}, {"charges": "+3/+2", "above_valence_band_eV": 1.21, "below_conduction_band_eV": 3.67}, {"charges": "+2/-1", "above_valence_band_eV": null, "below_conduction_band_eV": null}, {"charges": "-1/-2", "above_valence_band_eV": 2.07, "below_conduction_band_eV": 2.8, "kind": "hole localised at the defect"}], "formation_energy_with_fermi_level_at_valence_band_top_eV": {"+4": 0.79, "+3": 0.87, "+2": 2.08, "+1": 3.45, "0": 5.1, "-1": 6.16, "-2": 8.23}, "formation_energy_with_fermi_level_in_mid_gap_eV": 3.36, "growth_for_these_energies": {"favours_the_defect": "most", "chemical_potentials_from_elements_at_0_K_eV": {"Ca": -6.27}, "in_equilibrium_with": ["O₂ gas at 1000 K and 1 bar", "solid GeO₂ from the Materials Project"]}, "opposite_growth": {"chemical_potentials_from_elements_at_0_K_eV": {"Ca": -4.28}, "in_equilibrium_with": ["elemental Ge", "solid CaGeO₃ from the Materials Project"], "adds_to_formation_energy_eV": 1.99}, "unpaired_electrons": {"+4": 2, "+3": 1, "+2": 0, "-1": 1, "-2": 0}, "capture_of_a_carrier": {"charge_before": -1, "captures": "electron", "zero_phonon_line_eV": 2.8, "relaxation_energy_eV": 1.25, "mean_phonon_energy_meV": 60, "huang_rhys_factor": 20.7, "classical_barrier_to_nonradiative_capture_eV": 0.48, "emission_peak_if_radiative_eV": 1.55, "emission_width_at_300_K_eV": 0.71}}, "structure": {"cell": {"a": 7.314, "b": 8.294, "c": 5.722}, "sites": [["Ca", "4g", 0.1352, 0.3337, 0], ["Ge", "4e", 0, 0, 0.2466], ["Ge", "4h", 0.1086, 0.6458, 0.5], ["O", "4f", 0, 0.5, 0.2918], ["O", "4g", 0.1573, 0.0552, 0], ["O", "4h", 0.1567, 0.0719, 0.5], ["O", "8i", 0.1057, 0.7926, 0.2602]], "relaxed_in": "r²SCAN", "starting_structure": "a measured one from the Crystallography Open Database"}, "ground_state": {"method": "r²SCAN", "program": "our DFT code", "energy_above_hull_meV_per_atom": 0, "magnetic_order": "none"}, "notes_on_the_results": {"notes": ["Aligned by the mean electrostatic potential, HSE06's valence-band top lies 0.79 eV below r²SCAN's, and its conduction-band bottom 0.33 eV above r²SCAN's, whose gap is 3.76 eV with the supercell's settings. Unless it is said below, a deep level stays put while those edges move, so its depth changes by that edge's shift.", "The level (+2/−1) isn't settled, since if the localised hole comes out too deep, it comes out too near the valence band. The crossing (+2/−2) doesn't depend on that, and lies 1.54 eV above the valence-band top. At the level (−1/−2) the hole is localised on a single O (one with 1 Ca and 2 Ge neighbours). Its energy is taken from the orbital that it empties, in the distorted cell with that orbital filled, since r²SCAN would spread it out, and moves with the valence-band top from r²SCAN to HSE06.", "At a charge of −2, its 8 nearest O (at first 2.32 to 2.53 Å away) move by up to 0.2 Å outwards. At a charge of +2, one O atom nearby moves 2.1 Å, into the empty site, and then has 2 O at 1.48 Å. At a charge of +3, with one unpaired electron and 89% of the atoms' spin on two O, one O atom nearby moves 1.9 Å towards the site, and then has 2 O at 1.26 to 1.52 Å, while one other O atom moves 1.1 Å towards the site. At a charge of +4, with two unpaired electrons and 84% of the atoms' spin on four O, one O atom nearby moves 1.9 Å towards the site, and then has 1 O at 1.24 Å, while one other O atom moves 1.1 Å towards the site. At a charge of −1 the defect has the localised hole. 79% of its orbital is on one O, with 7% on another O nearby. The first O's 2 bonds to Ge, of 1.81 to 1.86 Å, lengthen by between 0.10 and 0.14 Å, and its bond to Ca, of 2.34 Å, lengthens by 0.13 Å.", "At a charge of 0 it or the atoms near it can rearrange, but the best such structure that was found misses being stable by 0.30 eV where it comes nearest: one O atom nearby moves 1.2 Å, and then has 1 O at 1.54 Å and 1 Ge at 1.81 Å.", "Where a closed shell's last filled and first empty orbitals lay close in energy and were at least partly localised, our DFT code relaxed it in r²SCAN both without spin and as a triplet. For the charge of +4, where they lay 0.04 eV apart, the triplet was then relaxed in VASP too, and there it lies 0.44 eV lower than the closed shell, and so takes its place. No state with opposed spins and no net moment was sought.", "At a charge of −1 the defect can capture an electron from the conduction-band bottom, which frees 2.80 eV. The atoms then move, by 2.2 amu^½ Å in mass-weighted distance, and give 1.25 eV to phonons, so the emission peaks at 1.55 eV. Of that relaxation, 0.30 eV is the correction for the cell's size, mostly for the ions' polarisation beyond it. The motion and its forces are only those within the cell. By the forces that set off that motion, the phonons' mean energy is 60 meV, and so the Huang–Rhys factor is 21. That makes the band 0.65 eV wide at half its height in the cold, and 0.71 eV at 300 K. The two states' parabolas cross 0.48 eV up, which is the classical barrier to capture without light. Any error in HSE06's gap passes into these energies. Stiff modes rule the phonons' mean energy, so the Huang–Rhys factor is a lower bound. In our tests in GaN, this method's emission peaks were 0.15 to 0.9 eV too low.", "This method gives each carrier all of its band edge's move from r²SCAN to HSE06, or none of it, though a carrier may really take a part. Carriers that several atoms near the defect share are given none, which may leave the calculated state too low at a charge of +4 and +3. That leaves the list of stable charges and the level (+4/+3) unsettled.", "By this method a hole also traps itself in the perfect crystal, by 0.86 eV, so no more than the rest of its depth binds it to the defect.", "These numbers aren't settled, and are only for information. The charges that came out stable are +4, +3, +2, −1 and −2. Counted from the valence-band top, the runs put the level (+4/+3) at 0.08 eV and the level (+2/−1) at 1.36 eV.", "O₂ is taken as no richer than at 1000 K and 1 bar, and all else is at 0 K. With the Fermi level less than 0.76 eV below the conduction-band bottom its energy is below zero, so it would form until it had pushed the Fermi level back.", "The size correction reaches 1.8 eV, so the energy at a charge of +4 is less sure. By this method, the last hole at a charge of +4 is bound hardly more deeply, if at all, than one that traps itself in the perfect crystal, which gains 0.86 eV with its self-interaction avoided. So it may belong or pass to the host, and that charge may not be stable. Each charge's spin was chosen at a k-point that splits degenerate levels, and in PBEsol unless another came close there or a triplet was run as above, so a higher one may be the true one. Only the nearest neighbours are listed, so longer bonds may be left out. HSE06 often makes so wide a gap too narrow, by a few tenths of an eV or, in the widest, by over 2 eV, so levels may lie further from one edge or both than is given, and one just inside the true gap may be missed. The edges' error also passes into the formation energies of charged states, and of those with a shallow or localised carrier."]}, "run_times": {"this_property": ["Our DFT code, r²SCAN single point (32 atoms, 24 k-points): 15 s on 4 vCPUs (AMD EPYC).", "Our DFT code, HSE06 single point with band energies (32 atoms, 16 k-points, bands at 1 k-point): 75 s on 16 vCPUs (AMD EPYC).", "Our DFT code, r²SCAN single point with band energies (32 atoms, 60 k-points, bands at 4 k-points): 20 s on 4 vCPUs (AMD EPYC).", "Our DFT code, r²SCAN DFPT Γ-point phonons, permittivity and Born charges with their ground state (32 atoms, 24 k-points, further k-points of its own for the field's response): 90 s on 16 vCPUs (AMD EPYC).", "pydefect, finite-size charge corrections, 69 runs: 2 to 4 s each on 4 vCPUs, summing to 3.0 min.", "Our DFT code, r²SCAN relaxation of a supercell's atoms, to compare its spins, 2 runs (127 atoms, 1 k-point): 8.6 min (5 steps) and 47 min (spin-polarised, 9 steps) on 4 vCPUs (Intel Xeon).", "Its runs, timed or not, include those on the perfect crystal, and any on an element, but not those behind its hull of competing phases."]}}